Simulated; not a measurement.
{"formula": "CaY2MgAu4", "space_group": "R-3m", "property": "relaxed structure and formation energy", "method": {"name": "r²SCAN", "program": "our DFT code", "known_error": "On alloys and other crystals with few anions or none in our tests, it missed measured formation enthalpies by 0.05 eV per atom and volumes by 1.5% on average. Its competing phases and elements may have used any of our builds. Put on one zero, their energies agreed within 0.13 meV per atom in nine of ten, but about one magnetic run in fifty ended in another state."}, "notes": ["A learned potential took the relaxation's first steps, and DFT finished it. No distortion of lower symmetry was looked for, except any that an order of spins or orbitals brings, so the crystal may be unstable against one.", "The values with spin–orbit coupling rest on a further run, with no atom moved. All the others leave it out. In our tests on six compounds, our DFT code and VASP differed by 0.01 eV per atom on average in the coupling's effect on the formation energy.", "The hull is built from a list of measured and predicted phases of these elements, in the same method. Most of those were relaxed by a learned potential and then loosely by DFT, which in a few left the potential's cell as it was.", "In our tests the cohesive energies of 22 transition metals missed by 0.4 eV per atom on average, and a compound carries its elements' errors in proportion.", "The states at the Fermi level are averaged over about 0.1 eV.", "A label such as Au1 counts that element's sites, in the structure's order.", "Our list of phases has no other structure of this formula, so none was compared."], "structure": {"cell": {"a": 4.974, "c": 24.337}, "sites": [["Ca", "3a", 0, 0, 0], ["Y", "6c", 0, 0, 0.2466], ["Mg", "3b", 0, 0, 0.5], ["Au", "6c", 0, 0, 0.1252], ["Au", "6c", 0, 0, 0.3791]], "relaxed_in": "r²SCAN", "before_relaxation": {"source": "a calculated one from the Alexandria database", "space_group": "R-3m", "cell": {"a": 5.009, "c": 24.559}, "sites": [["Ca", "3a", 0, 0, 0], ["Y", "6c", 0, 0, 0.2466], ["Mg", "3b", 0, 0, 0.5], ["Au", "6c", 0, 0, 0.1253], ["Au", "6c", 0, 0, 0.3785]]}}, "values": {"formation_energy_eV_per_atom": -0.833, "energy_above_hull_meV_per_atom": 29, "cohesive_energy_eV_per_atom": 4.05, "band_gap_eV": 0.0, "states_at_fermi_level_per_eV_per_atom": 0.51, "unenhanced_sommerfeld_coefficient_mJ_per_K2_per_mol_of_atoms": 1.2, "density_g_per_cm3": 9.84, "volume_Å3_per_atom": 21.73, "magnetic_order": "none", "formation_energy_with_spin_orbit_eV_per_atom": -0.853, "band_gap_with_spin_orbit_eV": 0.0, "states_at_fermi_level_with_spin_orbit_per_eV_per_atom": 0.49, "dimensions_of_bonding": 3, "is_polar": false, "nearest_neighbours_Å": {"Mg–Au": 2.94, "Y–Au": 2.95, "Ca–Au": 3.05}, "neighbours": {"Ca": "8 Au (2 at 3.05 and 6 at 3.08 Å) and 6 Y at 3.56 Å", "Y": "8 Au at 2.95 to 3.23 Å, 3 Mg at 3.47 Å and 3 Ca at 3.56 Å", "Mg": "8 Au (2 at 2.94 and 6 at 3.04 Å) and 6 Y at 3.47 Å", "Au1": "4 Y (1 at 2.95 and 3 at 3.02 Å), 3 Mg at 3.04 Å, 1 Ca at 3.05 Å and 6 Au (3 at 3.46 and 3 at 3.51 Å)", "Au2": "1 Mg at 2.94 Å, 4 Y (3 at 3.04 and 1 at 3.23 Å), 3 Ca at 3.08 Å and 3 Au at 3.46 Å"}, "lowest_mixture_of_other_formulas": [{"formula": "YMgAu2", "space_group": "P6_3/mmc", "share_of_atoms": 0.5, "formation_energy_eV_per_atom": -0.819, "structure_is_from": "OQMD"}, {"formula": "YAu", "space_group": "Cmcm", "share_of_atoms": 0.25, "formation_energy_eV_per_atom": -0.957, "structure_is_from": "the Materials Project"}, {"formula": "CaAu", "space_group": "P2_1/m", "share_of_atoms": 0.25, "formation_energy_eV_per_atom": -0.853, "structure_is_by_analogy": true}], "energy_above_that_mixture_meV_per_atom": 29}, "notes_on_the_results": {"notes": ["The formation energy is relative to fcc Ca, hcp Y (ferromagnetic in r²SCAN, unlike the real metal; the moments lower that metal by about 40 meV per Y atom), hcp Mg and fcc Au.", "No lower state came from starting with parallel or opposed spins."]}, "run_times": {"relaxation_and_ground_state": ["The learned potential PET-MAD, first guess at the structure, which DFT may not use (8 atoms): 20 s on 4 vCPUs (AMD EPYC).", "Our DFT code, r²SCAN single point, 10 runs: from 8 s (8 atoms, 64 k-points, spin-polarised) to 24 s (16 atoms, 98 k-points, spin-polarised, light settings) on 4 vCPUs, summing to 2.3 min.", "Our DFT code, r²SCAN single point, 2 runs (16 atoms, 128 k-points, spin-polarised, light settings): 14 to 24 s each on 16 vCPUs (AMD EPYC).", "Our DFT code, r²SCAN relaxation (8 atoms, 256 k-points, 6 steps): 9 s on 16 vCPUs (Intel Xeon).", "Our DFT code, r²SCAN single point with band energies (8 atoms, 256 k-points, bands at 150 k-points): 10 s on 16 vCPUs (AMD EPYC).", "Our DFT code, r²SCAN single point with density of states (8 atoms, 108 k-points, 864-point k-mesh for the density of states): 14 s on 4 vCPUs (AMD EPYC).", "Our DFT code, r²SCAN+SOC single point with density of states (8 atoms, 108 k-points, 864-point k-mesh for the density of states): 22 s on 16 vCPUs (AMD EPYC).", "Together these used 32 vCPU-minutes."]}}